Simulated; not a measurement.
{"property": "energy of a planar fault", "host": "BeO", "host_structure": "wurtzite", "fault": "inversion domain boundary of the type IDB* on (1 0 -1 0)", "series": ["The inversion domain boundary of the type IDB* on (1 0 -1 0) in wurtzite crystals", "Planar faults in wurtzite BeO"], "definition": "The energy is the excess over the perfect crystal, for each unit of the fault's area. The two elements change places across the boundary, and one side is shifted by c/2, so that as built no like atoms bond.", "method": "r²SCAN, with plane waves and PAW, in a periodic cell of 104 atoms with no vacuum, and two boundaries in its 61 Å. The learned potential PET-MAD relaxed 4 shaken starts, and 4 in cells doubled in the plane. r²SCAN relaxed the ideal structure, the potential's lowest and a shake of the best, with the atoms and the cell's third vector free. No atom was added or removed. The plane waves faded out smoothly about a cutoff of 540 eV, with Gaussian smearing of 0.01 eV, and energies are taken to zero width. It was relaxed on 10×6×1 k-points, and its energy is on 17×11×1. The DFT code's search for lower electronic states ran on each final structure, and included magnetic ones. HSE06, PBEsol and LDA repeated it as single points on r²SCAN's structures, at 510, 510 and 510 eV. The structures were scaled by 1.000 for PBEsol and 0.990 for LDA, which brings the pure host to that functional's own volume. HSE06 took the coarser mesh, and its energies add r²SCAN's change from that to the finer one. TASK gave band edges alone. There is no spin–orbit coupling, and no vibration or temperature. Neighbours are listed out to 2.00 Å, or to 1.22 times the nearest one's distance if that is more.", "known_errors": "Boundaries of this sort haven't been checked against measurements. Cells half as long again moved 14 faults' energies by 1.2 mJ/m² (0.5%) on average, and at most by 9 (2.5%). A search with about three times the starts changed none of 19 boundaries drawn at random.", "fault_energy_mJ_per_m2": {"r2SCAN": 215, "HSE06": 196, "PBEsol": 223, "LDA": 250}, "agreement": "The methods agree on the sign. They span 54, or 24% of their mean size.", "band_edges": {"about": "These are one-electron levels of the repeated cell, with no exciton. Each shift is from the perfect crystal's edge, aligned by the atoms' potentials midway between faults, and a narrowing over the gap means that the bands overlap. r²SCAN looked for the edges at the crystal's valleys and along lines of the plane's zone, and the other functionals took its best k-points, which are in the cell's first two reciprocal vectors. A share is a level's within 4 Å of a fault's middle, where 31% of the atoms lie. A level that the fault binds weakly or repels depends on the faults' spacing. A shift away from the gap comes from the repetition, and a lone fault has none. Against 12 measured falls of an exciton's energy at stacking faults, HSE06's narrowing had a median error of 23% (0.03 eV). It was within 15% for six of seven faults in 4H-SiC and 78% too large for the (4,1) fault, and 31 to 52% too small in GaN, ZnO and GaAs. Other boundaries' levels weren't checked. Cells half as long again moved five narrowings by 0.02 eV (14%) on average, and more than doubled 3C-SiC's, which is polar.", "HSE06": {"perfect_gap_eV": 9.564, "narrowing_eV": 0.052, "last_filled_level": {"shift_eV": 0.047, "share_near_a_fault": 0.78, "k_in_the_plane": [0.0, 0.0]}, "first_empty_level": {"shift_eV": -0.005, "share_near_a_fault": 0.34, "k_in_the_plane": [0.0, 0.0]}}, "r2SCAN": {"perfect_gap_eV": 8.557, "narrowing_eV": 0.058, "last_filled_level": {"shift_eV": 0.051, "share_near_a_fault": 0.81, "k_in_the_plane": [0.0, 0.0]}, "first_empty_level": {"shift_eV": -0.006, "share_near_a_fault": 0.35, "k_in_the_plane": [0.0, 0.0]}}, "TASK": {"perfect_gap_eV": 9.925, "narrowing_eV": 0.047, "last_filled_level": {"shift_eV": 0.048, "share_near_a_fault": 0.81, "k_in_the_plane": [0.0, 0.0]}, "first_empty_level": {"shift_eV": 0.001, "share_near_a_fault": 0.32, "k_in_the_plane": [0.0, 0.0]}}, "agreement_on_the_narrowing": "The methods agree on the sign. They span 0.011, or 21% of their mean size."}, "at_the_fault_r2SCAN": {"energy_for_each_cell_of_the_plane_meV": 158.1, "area_of_that_cell_ang2": 11.76, "on_the_coarser_mesh_mJ_per_m2": 215, "expansion_along_the_normal_ang": 0.022, "nearest_inequivalent_atoms": [{"element": "Be", "height_ang": -5.45, "neighbours_ang": "3 O at 1.644, 1 O at 1.650", "bader_charge_e": 1.76}, {"element": "O", "height_ang": -5.45, "neighbours_ang": "3 Be at 1.643, 1 Be at 1.650", "bader_charge_e": -1.76}, {"element": "Be", "height_ang": -3.89, "neighbours_ang": "3 O at 1.642, 1 O at 1.653", "bader_charge_e": 1.76}, {"element": "O", "height_ang": -3.89, "neighbours_ang": "3 Be at 1.642, 1 Be at 1.653", "bader_charge_e": -1.76}, {"element": "Be", "height_ang": -3.12, "neighbours_ang": "2 O at 1.641, 1 O at 1.648, 1 O at 1.653", "bader_charge_e": 1.76}, {"element": "O", "height_ang": -3.12, "neighbours_ang": "2 Be at 1.641, 1 Be at 1.648, 1 Be at 1.655", "bader_charge_e": -1.76}, {"element": "O", "height_ang": -1.56, "neighbours_ang": "2 Be at 1.626, 1 Be at 1.643, 1 Be at 1.653", "bader_charge_e": -1.76}, {"element": "Be", "height_ang": -1.55, "neighbours_ang": "2 O at 1.626, 1 O at 1.643, 1 O at 1.655", "bader_charge_e": 1.76}, {"element": "Be", "height_ang": -0.82, "neighbours_ang": "2 O at 1.626, 1 O at 1.639, 1 O at 1.663", "bader_charge_e": 1.76}, {"element": "O", "height_ang": -0.81, "neighbours_ang": "2 Be at 1.626, 1 Be at 1.639, 1 Be at 1.663", "bader_charge_e": -1.75}]}, "starts_on_the_coarser_mesh_r2SCAN": [{"start": "the ideal structure", "atoms": 104, "energy_mJ_per_m2": 215, "sideways_move_from_the_ideal_ang": 0.16, "ended": "as the one given"}, {"start": "the potential's lowest", "atoms": 104, "energy_mJ_per_m2": 216, "sideways_move_from_the_ideal_ang": 0.16}, {"start": "a shake of the best", "atoms": 104, "energy_mJ_per_m2": 215, "sideways_move_from_the_ideal_ang": 0.16}], "perfect_crystal_r2SCAN": {"space_group": "P6_3mc (186)", "unstrained_cell_to_which_the_indices_refer": {"a_ang": 2.691, "b_ang": 2.691, "c_ang": 4.371, "alpha": 90.0, "beta": 90.0, "gamma": 120.0}, "bulk_modulus_at_fixed_shape_and_sites_GPa": 225, "unstrained_gap_eV": 8.56, "atoms": [{"element": "Be", "neighbours_ang": "3 O at 1.643, 1 O at 1.651", "bader_charge_e": 1.76}, {"element": "O", "neighbours_ang": "3 Be at 1.643, 1 Be at 1.651", "bader_charge_e": -1.76}]}, "structure_r2SCAN": {"space_group": "Pnnm (58)", "cell_ang": [[2.691, 0.0, 0.0], [0.0, 4.371, 0.0], [0.0, 0.0, 60.632]], "atoms_ang": ["Be 0.000 -0.081 0.754", "O 0.000 2.639 0.755", "Be 1.345 2.104 1.531", "O 1.345 0.454 1.531", "Be 1.345 -0.081 3.085", "O 1.345 2.639 3.085", "Be 0.000 2.104 3.862", "O 0.000 0.453 3.862", "Be 0.000 -0.081 5.415", "O 0.000 2.638 5.415", "Be 1.345 2.104 6.192", "O 1.345 0.453 6.192", "Be 1.345 -0.081 7.746", "O 1.345 2.638 7.746", "Be 0.000 2.104 8.522", "O 0.000 0.453 8.522", "Be 0.000 -0.080 10.077", "O 0.000 2.638 10.077", "Be 1.345 2.102 10.848", "O 1.345 0.454 10.851", "Be 1.345 -0.082 12.416", "O 1.345 2.646 12.410", "Be 0.000 2.114 13.152", "O 0.000 0.452 13.158", "O 0.000 2.271 14.783", "Be 0.000 0.609 14.789", "O 1.345 0.077 15.532", "Be 1.345 2.805 15.525", "O 1.345 2.269 17.090", "Be 1.345 0.621 17.093", "O 0.000 0.085 17.864", "Be 0.000 2.803 17.864", "O 0.000 2.270 19.419", "Be 0.000 0.619 19.419", "O 1.345 0.085 20.195", "Be 1.345 2.804 20.195", "O 1.345 2.270 21.749", "Be 1.345 0.619 21.749", "O 0.000 0.085 22.526", "Be 0.000 2.804 22.526", "O 0.000 2.270 24.079", "Be 0.000 0.619 24.079", "O 1.345 0.084 24.856", "Be 1.345 2.804 24.856", "O 1.345 2.269 26.410", "Be 1.345 0.619 26.410", "O 0.000 0.084 27.186", "Be 0.000 2.804 27.187", "O 0.000 2.269 28.741", "Be 0.000 0.618 28.740", "O 1.345 0.084 29.517", "Be 1.345 2.804 29.517", "O 1.345 2.269 31.071", "Be 1.345 0.618 31.070", "O 0.000 0.084 31.847", "Be 0.000 2.804 31.848", "O 0.000 2.269 33.401", "Be 0.000 0.619 33.401", "O 1.345 0.084 34.178", "Be 1.345 2.804 34.178", "O 1.345 2.270 35.732", "Be 1.345 0.619 35.731", "O 0.000 0.084 36.508", "Be 0.000 2.804 36.508", "O 0.000 2.270 38.062", "Be 0.000 0.619 38.062", "O 1.345 0.084 38.838", "Be 1.345 2.805 38.838", "O 1.345 2.270 40.393", "Be 1.345 0.617 40.393", "O 0.000 0.084 41.167", "Be 0.000 2.807 41.165", "O 0.000 2.262 42.726", "Be 0.000 0.620 42.733", "O 1.345 0.086 43.474", "Be 1.345 2.794 43.468", "Be 1.345 -0.071 45.105", "O 1.345 2.637 45.100", "Be 0.000 2.103 45.841", "O 0.000 0.460 45.848", "Be 0.000 -0.084 47.409", "O 0.000 2.639 47.406", "Be 1.345 2.106 48.180", "O 1.345 0.453 48.180", "Be 1.345 -0.082 49.735", "O 1.345 2.639 49.736", "Be 0.000 2.104 50.512", "O 0.000 0.453 50.511", "Be 0.000 -0.081 52.065", "O 0.000 2.639 52.065", "Be 1.345 2.104 52.842", "O 1.345 0.453 52.842", "Be 1.345 -0.081 54.396", "O 1.345 2.639 54.396", "Be 0.000 2.104 55.173", "O 0.000 0.453 55.172", "Be 0.000 -0.081 56.726", "O 0.000 2.639 56.726", "Be 1.345 2.105 57.503", "O 1.345 0.454 57.502", "Be 1.345 -0.081 59.056", "O 1.345 2.639 59.057", "Be 0.000 2.105 59.833", "O 0.000 0.454 59.833"]}, "run_times": ["r²SCAN relaxation of the perfect crystal, in the DFT code (4 atoms): 10 s on 8 vCPUs (AMD EPYC).", "a search of a boundary's structures on the learned potential PET-MAD (104 atoms): 122 s on 16 vCPUs (AMD EPYC).", "r²SCAN relaxation of a fault, with single points of it and of the perfect crystal, in the DFT code (104 atoms): 1,794 s on 16 vCPUs (Intel Xeon).", "HSE06 single points on r²SCAN's structures, in the DFT code (104 atoms): 790 s on 32 vCPUs (Intel Xeon).", "PBEsol search for the perfect crystal's volume, in the DFT code (4 atoms): 4 s on 8 vCPUs (AMD EPYC).", "PBEsol single points on r²SCAN's structures, in the DFT code, 2 runs (104 atoms): 55 to 147 s each on 16 vCPUs (AMD EPYC, AMD EPYC 9755).", "LDA search for the perfect crystal's volume, in the DFT code (4 atoms): 4 s on 8 vCPUs (AMD EPYC).", "LDA single points on r²SCAN's structures, in the DFT code, 2 runs (104 atoms): 70 to 187 s each on 16 vCPUs (Intel Xeon 6975P-C).", "TASK single points on r²SCAN's structures, in the DFT code, 2 runs (104 atoms): 94 to 221 s each on 16 vCPUs (AMD EPYC, Intel Xeon 6975P-C)."]}